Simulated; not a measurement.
{"formula": "Rb2SeO3", "space_group": "P321", "property": "spin–orbit splittings at the band edges", "method": {"name": "r²SCAN with spin–orbit coupling", "program": "dft", "known_error": "In our tests on 11 semiconductors with no atom heavier than tellurium, r²SCAN's split-off energies were typically 5% under the measured ones (in Carrier and Wei, arXiv:cond-mat/0403409), while its gaps are usually too narrow, and its spin splittings have had only one test against measurement (Sakano et al., arXiv:1205.3005)."}, "notes": ["The bands, and so the gap, were made self-consistent with spin–orbit coupling, with no atom moved.", "The remaining notes are on the crystal's structure and ground state.", "The gap in r²SCAN is typically 20 to 30% too narrow, by our tests."], "values": {"r²SCAN_gap_without_the_coupling_eV": 4.74, "r²SCAN_gap_with_the_coupling_eV": 4.74, "valence_top_at": "A", "conduction_bottom_at": "K", "valence_spin_splitting_meV": 0, "valence_spin_splitting_coefficient_α_eV_Å": "under 0.05", "conduction_spin_splitting_meV": 0}, "structure": {"cell": {"a": 6.361, "c": 7.404}, "sites": [["Rb", "1a", 0, 0, 0], ["Rb", "1b", 0, 0, 0.5], ["Rb", "2d", "1/3", "2/3", 0.1474], ["Se", "2d", "1/3", "2/3", 0.6713], ["O", "6g", 0.1649, 0.3908, 0.7693]], "relaxed_in": "r²SCAN", "starting_structure": "a calculated one from the Open Quantum Materials Database"}, "ground_state": {"method": "r²SCAN", "program": "dft", "energy_above_hull_meV_per_atom": 0, "magnetic_order": "none"}, "notes_on_the_results": {"notes": ["Without the coupling, neither edge is a threefold level that lies clear of the other bands, so no split-off energy is given.", "Spins at the valence edge: the band's two branches lie within 1 meV of each other. Near A they have no splitting that is linear in k, or one with a coefficient under 0.05 eV Å.", "Spins at the conduction edge: the band's two branches lie within 1 meV of each other. The edge is a valley away from the k-points at which time reversal makes them meet, so it has no linear coefficient."]}, "run_times": {"this_property": ["r²SCAN+SOC single point with band energies (12 atoms, 36 k-points, with a search for the band edges over many further k-points): 14 s on 16 vCPUs (AMD EPYC)."]}}